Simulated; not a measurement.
{"formula": "Ti6Zn5In", "space_group": "Immm", "property": "a calculation that gave no result", "of": {"calculation": "magnetocrystalline anisotropy", "settings": {"functional": "r2SCAN", "self-consistent": false}}, "method": {"name": "magnetocrystalline anisotropy, for the crystal as relaxed in r²SCAN", "program": "dft"}, "notes": ["The remaining notes are on the crystal's structure and ground state.", "r²SCAN can give a metal moments that are too large, or that the real one lacks, and can choose the wrong order."], "caution": "The crystal's structure or ground state is in some doubt; see the notes after the results.", "structure": {"cell": {"a": 3.985, "b": 8.061, "c": 11.973}, "sites": [["Ti", "4g", 0, 0.2327, 0], ["Ti", "8l", 0, 0.2589, 0.3315], ["Zn", "2b", 0, 0.5, 0.5], ["Zn", "4i", 0, 0, 0.1724], ["Zn", "4j", 0.5, 0, 0.3322], ["In", "2c", 0.5, 0.5, 0]], "relaxed_in": "r²SCAN", "starting_structure": "a calculated one from the Alexandria database"}, "ground_state": {"method": "r²SCAN", "program": "dft", "energy_above_hull_meV_per_atom": 9, "magnetic_order": "ferromagnetic", "kind_of_order_is_decided_in_this_method": false}, "notes_on_the_results": {"notes": ["The anisotropy is not settled, since the spins' response to spin–orbit coupling could not be solved.", "The remaining notes are on the crystal's structure and ground state.", "The magnetic order is undecided, since the lowest states are too close to rank with confidence."]}, "run_times": {"this_calculation": ["r²SCAN single point with force-theorem magnetic anisotropy, stopped by an error (12 atoms, 375 k-points, spin-polarised): 61 s on 16 vCPUs (AMD EPYC)."]}}